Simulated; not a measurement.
{"formula": "Fe3(SO4)2(OH)5·2H2O", "space_group": "P1", "property": "piezoelectric response", "method": {"name": "r²SCAN+U+rVV10 (U = 2.5 eV on Fe), from the Berry phases and stresses of strained cells, the Born charges and the vibrations at Γ, at 0 K, with those charges from Berry phases, and with the electronic permittivity in HSE06, in its magnetic order", "program": "dft", "known_error": "In our tests of r²SCAN on three crystals like wurtzite, d₃₃ was 2 to 20% from the measured one, and a soft crystal's coefficients, or those whose electrons' and atoms' parts largely cancel, can be much further off; none of those tests was on a magnet."}, "notes": ["Perturbation theory here doesn't take r²SCAN with spin, so the electronic permittivity, on which k² and g rest in part, is HSE06's. In our tests HSE06's electronic permittivity was 5% below the measured one in MnO, and 7 to 25% below PBEsol+U's in four oxides. The H nuclei's zero-point motion is left out, and can change the response greatly where a hydrogen bond is short or a group of atoms turns easily.", "The coefficients are the independent ones of one domain, in Voigt's notation, with x along a and y in the plane of a and b. e is for a held strain, and d for a free crystal. Both change sign in the inverted crystal.", "The remaining notes are on the crystal's structure and ground state.", "In our tests on oxides, the gap in r²SCAN with a U missed measured ones by 0.5 eV on average, and was about as often too wide as too narrow.", "r²SCAN+U+rVV10 can choose the wrong magnetic order, or give one to a crystal that really has none."], "caution": "Some of these results are doubtful; see the notes after them.", "structure": {"cell": {"a": 6.964, "b": 7.007, "c": 7.072, "alpha": 64.18, "beta": 63.08, "gamma": 62.95}, "sites": [["Fe", "1a", 0, 0, 0], ["Fe", "1a", 0.0041, 0.5253, 0.4784], ["Fe", "1a", 0.4943, 0.0137, 0.4959], ["H", "1a", 0.1299, 0.9594, 0.4499], ["H", "1a", 0.2932, 0.6988, 0.1731], ["H", "1a", 0.3017, 0.3109, 0.216], ["H", "1a", 0.3089, 0.7356, 0.7949], ["H", "1a", 0.6833, 0.2991, 0.1835], ["H", "1a", 0.7037, 0.3233, 0.7927], ["H", "1a", 0.7687, 0.7843, 0.7002], ["H", "1a", 0.901, 0.0921, 0.3944], ["H", "1a", 0.9079, 0.1582, 0.6356], ["S", "1a", 0.2985, 0.3269, 0.8059], ["S", "1a", 0.6772, 0.7002, 0.191], ["O", "1a", 0.1264, 0.7466, 0.2198], ["O", "1a", 0.1565, 0.1916, 0.9928], ["O", "1a", 0.157, 0.5156, 0.6701], ["O", "1a", 0.2564, 0.8988, 0.7557], ["O", "1a", 0.2647, 0.2807, 0.3747], ["O", "1a", 0.3867, 0.415, 0.8931], ["O", "1a", 0.4826, 0.8435, 0.3303], ["O", "1a", 0.4935, 0.1856, 0.6672], ["O", "1a", 0.5901, 0.6075, 0.1092], ["O", "1a", 0.7313, 0.7463, 0.607], ["O", "1a", 0.7369, 0.1354, 0.2299], ["O", "1a", 0.8152, 0.8388, 0.002], ["O", "1a", 0.821, 0.5154, 0.3263], ["O", "1a", 0.8702, 0.2592, 0.7382], ["O", "1a", 0.9675, 0.0236, 0.514]], "relaxed_in": "r²SCAN+U+rVV10 (U = 2.5 eV on Fe)", "starting_structure": "a calculated one from the Materials Cloud three-dimensional crystals database, as copied in the data set Massive Atomic Diversity"}, "values": {"largest_longitudinal_e_C_per_m2": 0.52, "largest_longitudinal_d_pC_per_N": 10.1, "largest_shear_d_pC_per_N": 13.4, "size_of_hydrostatic_d_pC_per_N": 7.9, "largest_longitudinal_g_mV_m_per_N": 135, "largest_thickness_coupling_k2_percent": 6.4, "largest_shear_thickness_coupling_k2_percent": 6.7, "largest_clamped_film_e31f_C_per_m2": 0.49, "largest_harvesting_figure_GPa": 3.1, "e_C_per_m2": {"e11": -0.11, "e12": 0.12, "e13": 0.22, "e14": -0.04, "e15": 0.26, "e16": 0.04, "e21": 0.06, "e22": 0.09, "e23": 0.21, "e24": -0.07, "e25": 0.13, "e26": 0.02, "e31": 0.08, "e32": 0.11, "e33": 0.27, "e34": 0.01, "e35": 0.16, "e36": -0.03}, "d_pC_per_N": {"d11": -0.6, "d12": 1.5, "d13": 3.6, "d14": 0.3, "d15": 10.3, "d16": 2.6, "d21": 0.8, "d22": 0.6, "d23": 2.7, "d24": -0.9, "d25": 6.0, "d26": 1.7, "d31": 0.9, "d32": 0.7, "d33": 3.4, "d34": 1.2, "d35": 7.5, "d36": 1.0}}, "ground_state": {"method": "r²SCAN+U+rVV10", "program": "dft", "energy_above_hull_meV_per_atom": 0, "magnetic_order": "antiferromagnetic"}, "notes_on_the_results": {"notes": ["Elastic constants, with the atoms free and no field: C₁₁ = 100, C₁₂ = 28.6, C₁₃ = 28.8, C₂₂ = 118, C₂₃ = 28.3, C₃₃ = 110, C₄₄ = 38.7, C₅₅ = 32.8 and C₆₆ = 42.8 GPa, among others.", "The longitudinal e is largest in size along (x, y, z) = (0.54, 0.18, 0.82), at +0.52 C/m². Of that, +0.02 comes from the electrons with the atoms held, and +0.50 from the atoms' shifts, to which the vibration at 251 cm⁻¹ (63% O and 25% Fe, by kinetic energy) gives +0.25.", "A plate's most nearly longitudinal thickness vibration has a coupling k² of up to 6.4%, with the plate's normal along (x, y, z) = (0.66, 0.28, 0.70). Along it, the static permittivity with the cell held is 7.8, and the stiffness against stretching is 57 GPa. A shear thickness vibration's k² is up to 6.7%, with the normal along (x, y, z) = (0.89, 0.31, 0.34). Its motion is along (x, y, z) = (−0.08, 0.33, 0.94), with an e of 0.38 C/m² in size and a stiffness at zero field of 28.8 GPa. The static permittivity along that normal is 8.1.", "In a film that its substrate holds in the plane, the transverse coefficient e₃₁,f, which is the charge on its faces for a stretch in the plane, is up to 0.49 C/m² in size, with the film's normal along (x, y, z) = (0.84, 0.54, 0.00). With that normal, e₃₁,f is +0.49 C/m² for a stretch along (x, y, z) = (0.25, −0.39, 0.89), against −0.06 for one across that. Of the +0.49, −0.02 comes from the electrons with the atoms held, and +0.51 from the atoms' shifts. The harvesting figure e₃₁,f²/ε is up to 3.1 GPa, with the normal along (x, y, z) = (0.84, 0.54, 0.00), where the film's relative permittivity is 8.9.", "In size, the largest longitudinal d is 10.1 pC/N, along (x, y, z) = (0.61, 0.26, 0.75). The largest voltage coefficient g of a plate with electrodes on its faces, which is d over the free crystal's permittivity, both along its normal, is 135 mV m/N, along (x, y, z) = (0.61, 0.23, 0.76). The largest shear coefficient of any cut is 13.4 pC/N in size, with the field along (x, y, z) = (0.95, 0.18, 0.24), and the shear in a plane that contains the field. The hydrostatic coefficient, which is the polarisation that an equal pressure on all sides gives, is 7.9 pC/N in size.", "Without the outer atoms of its molecular groups or complex anions, the crystal is within 0.2 Å of having an inversion centre. So the effect rests on the orientation that those have here.", "For comparison, the crystal was relaxed again and calculated wholly in PBEsol, with a U of 3.5 eV on Fe, without dispersion forces. Its volume there is 2.0% larger. Its gap on the k-mesh is then 2.01 eV. That gives a largest longitudinal e of 0.51 C/m² and d of 13.3 pC/N. That relaxation, and any run in PBEsol with phonons or Berry phases, count in this record's times, but not in its values.", "The remaining notes are on the crystal's structure and ground state.", "The crystal's relaxation began in space group R3m with 29 atoms in the primitive cell, and didn't keep that symmetry.", "In rougher runs, whose k-points may differ, another magnetic order lies only 0.4 meV per Fe above the one that is given, and has a gap in r²SCAN+U+rVV10 that is about 0.3 eV narrower."]}, "run_times": {"this_property": ["r²SCAN+U+rVV10 finite-difference Γ-point phonons with their ground state (58 atoms, 32 k-points, spin-polarised): 2.6 h on 16 vCPUs (AMD EPYC).", "r²SCAN+U+rVV10 single point with Berry-phase polarisation, 188 runs (58 atoms, spin-polarised): from 45 s (32 k-points) to 93 s (60 k-points) on 16 vCPUs (AMD EPYC), summing to 3.8 h.", "HSE06 single point (58 atoms, 12 k-points, spin-polarised): 1.9 min on 16 vCPUs (AMD EPYC).", "HSE06 DFPT permittivity and Born charges with their ground state (58 atoms, 12 k-points, further k-points of its own for the field's response, spin-polarised): 9.9 min on 32 vCPUs (AMD EPYC).", "PBEsol+U single point (58 atoms, 24 k-points, spin-polarised): 24 s on 16 vCPUs (AMD EPYC).", "PBEsol+U relaxation, 2 runs (58 atoms, spin-polarised): 90 s (24 k-points, 11 steps) and 1.8 min (90 k-points, 2 steps) on 16 vCPUs (AMD EPYC).", "PBEsol+U single point with band energies, 2 runs (58 atoms, 90 k-points, spin-polarised): 1.8 min (bands at 15 k-points) and 3.0 min (bands at 89 k-points) on 16 vCPUs (AMD EPYC).", "PBEsol+U DFPT Γ-point phonons, permittivity and Born charges with their ground state (58 atoms, 32 k-points, further k-points of its own for the field's response, spin-polarised): 38 min on 16 vCPUs (AMD EPYC).", "PBEsol+U single point with Berry-phase polarisation, 13 runs (58 atoms, 32 k-points, spin-polarised): 33 to 49 s each on 16 vCPUs (AMD EPYC), summing to 8.4 min.", "Together these used 123 vCPU-hours."]}}